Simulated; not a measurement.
{"formula": "Rb2Tl2GeO4", "space_group": "P2_1/m", "property": "Bader charges", "method": {"name": "r²SCAN+rVV10, with Bader's analysis of the density", "program": "our DFT code", "known_error": "In our tests on over 100 crystals, our DFT code's and VASP's mean charges of an element differed by 0.01 e in the median, and by about 0.3 e at most, in perchlorates, where our DFT code's match a calculation with all the electrons."}, "notes": ["Sites are numbered by element in the order of the structure's list, and are given only where an element's atoms differ by 0.05 e or more.", "A Bader charge is not an oxidation state: in a salt it's usually smaller, and in an alloy it also counts how the atoms share the space.", "Our own script averages the atoms' charges, and gives any maximum of the density on a bond between two like atoms of a non-metal or metalloid to those atoms.", "The values leave out spin–orbit coupling.", "The remaining notes are on the crystal's structure and ground state.", "The gap in r²SCAN+rVV10 is typically 20 to 30% too narrow, by our tests."], "values": {"mean_charges_e": {"Rb": 0.84, "Tl": 0.62, "Ge": 2.36, "O": -1.32}, "charges_of_unlike_sites_e": {"O1": -1.37, "O2": -1.33, "O3": -1.29}, "mean_basin_volumes_Å3": {"Rb": 24.8, "Tl": 28.8, "Ge": 8.4, "O": 16.4}}, "structure": {"cell": {"a": 5.704, "b": 5.862, "c": 10.97, "beta": 98.52}, "sites": [["Rb", "2e", 0.1965, 0.25, 0.2967], ["Rb", "2e", 0.7655, 0.25, 0.492], ["Tl", "2e", 0.5856, 0.25, 0.089], ["Tl", "2e", 0.9823, 0.25, 0.8973], ["Ge", "2e", 0.3468, 0.25, 0.7027], ["O", "2e", 0.2728, 0.25, 0.5431], ["O", "2e", 0.6578, 0.25, 0.7392], ["O", "4f", 0.2097, 0.0143, 0.7684]], "relaxed_in": "r²SCAN+rVV10", "starting_structure": "a calculated one from the Open Quantum Materials Database"}, "ground_state": {"method": "r²SCAN+rVV10", "program": "our DFT code", "energy_above_hull_meV_per_atom": 0, "magnetic_order": "none"}, "notes_on_the_results": {"notes": ["The remaining notes are on the crystal's structure and ground state.", "The crystal's relaxation began in space group P-1 with 18 atoms in the primitive cell, and ended within 0.03 Å of the higher symmetry of space group P2_1/m."]}, "run_times": {"this_property": ["Our DFT code, r²SCAN+rVV10 single point with Bader charges (18 atoms, 120 k-points): 34 s on 16 vCPUs (Intel Xeon)."]}}